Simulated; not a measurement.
{"formula": "La3Au5", "space_group": "Fdd2", "property": "Mössbauer parameters", "of": {"nucleus": "197Au"}, "method": {"name": "r²SCAN", "program": "dft", "known_error": "Those of linear gold(I) were 11 to 38% too small, and those of square-planar gold(III) up to 1.9 mm/s off, most of all where the measured one is near zero."}, "notes": ["Spin–orbit coupling is left out, which can move the gradients at and beside Au. In our tests it moved some heavy elements' by next to nothing, and Bi's in Bi₂Se₃ by over half.", "Where the asymmetry is near 1, the signs and Vzz's axis say little.", "The line was fitted to shifts from −1.47 to +2.45 mm/s, so one outside that range may be further off."], "values": {"sites": {"Au1": {"isomer_shift_mm_per_s": null, "quadrupole_splitting_mm_per_s": 2.82, "Vzz_1e21_V_per_m2": 25.1, "asymmetry": 0.61, "Vzz_axis": "at 88° to its shortest bond (to Au)"}, "Au2": {"isomer_shift_mm_per_s": null, "quadrupole_splitting_mm_per_s": 3.08, "Vzz_1e21_V_per_m2": 28.1, "asymmetry": 0.44, "Vzz_axis": "at 87° to its shortest bond (to Au)"}, "Au3": {"isomer_shift_mm_per_s": null, "quadrupole_splitting_mm_per_s": 3.16, "Vzz_1e21_V_per_m2": 25.9, "asymmetry": 1.0}}}, "structure": {"cell": {"a": 6.027, "b": 17.724, "c": 15.174}, "sites": [["La", "8a", 0, 0, 0], ["La", "16b", 0.0459, 0.1661, 0.508], ["Au", "8a", 0, 0, 0.4388], ["Au", "16b", 0.0403, 0.1639, 0.0856], ["Au", "16b", 0.0908, 0.1913, 0.9002]], "relaxed_in": "r²SCAN", "starting_structure": "a calculated one from the Alexandria database"}, "ground_state": {"method": "r²SCAN", "program": "dft", "energy_above_hull_meV_per_atom": 42, "magnetic_order": "none"}, "notes_on_the_results": {"notes": ["The parameters are for atoms at rest. Velocities are for the γ ray of 77.3 keV. The splitting has the sign of eQVzz, for the ground level's tabulated quadrupole moment Q of +547 mb (Stone, IAEA, INDC(NDS)-0833, 2021). A site's number counts its element's sites in the structure's order.", "At Au1 the isomer shift comes out as +6.40 mm/s.", "At Au2 the isomer shift comes out as +5.88 mm/s.", "At Au3 the isomer shift comes out as +5.08 mm/s.", "At Au3 the asymmetry is so near 1 that the quadrupole splitting and Vzz have no sign.", "By Löwdin's projections in the DFT code, Au1's d orbitals hold 9.61 electrons, and dxy + dx²−y² − (dxz + dyz)/2 − dz² is +0.01, with z along the axis of Vzz; Au2's d orbitals hold 9.62 electrons, and dxy + dx²−y² − (dxz + dyz)/2 − dz² is +0.02, with z along the axis of Vzz; Au3's d orbitals hold 9.64 electrons, and dxy + dx²−y² − (dxz + dyz)/2 − dz² is −0.02, with z along the axis of Vzz. These counts move charge from anions to cations, so they compare only between sites with like neighbours, and to about 0.03 electron. A positive imbalance makes Vzz more positive, but uneven p orbitals, which aren't counted, often outweigh it.", "The isomer shift is against a source in Pt, from the density at the nucleus by a straight line that is fitted to the measured shifts of 12 sites. It misses those by nearly a fifth of their range, so the shift isn't given as a value."]}, "run_times": {"this_property": ["r²SCAN single point with electric field gradients (16 atoms, 648 k-points): 2.2 min on 16 vCPUs (Intel Xeon).", "r²SCAN single point with electric field gradients on a coarser k-mesh as a check (16 atoms, 256 k-points): 1.8 min on 4 vCPUs (Intel Xeon).", "r²SCAN single point (16 atoms, 256 k-points): 52 s on 16 vCPUs (AMD EPYC).", "Together these used 56 vCPU-minutes."]}}